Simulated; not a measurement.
{"formula": "ZrW2B4", "space_group": "Immm", "property": "relaxed structure and formation energy", "method": {"name": "r²SCAN", "program": "our DFT code", "known_error": "On alloys and other crystals with few anions or none in our tests, it missed measured formation enthalpies by 0.05 eV per atom and volumes by 1.5% on average. Its competing phases and elements may have used any of our builds. Put on one zero, their energies agreed within 0.13 meV per atom in nine of ten, but about one magnetic run in fifty ended in another state."}, "notes": ["A learned potential took the relaxation's first steps, and DFT finished it. No distortion of lower symmetry was looked for, except any that an order of spins or orbitals brings, so the crystal may be unstable against one.", "The values with spin–orbit coupling rest on a further run, with no atom moved. All the others leave it out. In our tests on six compounds, our DFT code and VASP differed by 0.01 eV per atom on average in the coupling's effect on the formation energy.", "The hull is built from a list of measured and predicted phases of these elements, in the same method. Most of those were relaxed by a learned potential and then loosely by DFT, which in a few left the potential's cell as it was.", "In our tests the cohesive energies of 22 transition metals missed by 0.4 eV per atom on average, and a compound carries its elements' errors in proportion.", "The states at the Fermi level are averaged over about 0.1 eV.", "A label such as B1 counts that element's sites, in the structure's order.", "The formation energy is relative to ω-Zr (lower in r²SCAN than its usual form), bcc W and α-rhombohedral B.", "Our list of phases has no other structure of this formula, so none was compared."], "structure": {"cell": {"a": 3.131, "b": 3.297, "c": 13.889}, "sites": [["Zr", "2a", 0, 0, 0], ["W", "4j", 0.5, 0, 0.1883], ["B", "4i", 0, 0, 0.431], ["B", "4j", 0.5, 0, 0.3623]], "relaxed_in": "r²SCAN", "before_relaxation": {"source": "a calculated one from the Alexandria database", "space_group": "Immm", "cell": {"a": 3.144, "b": 3.323, "c": 13.94}, "sites": [["Zr", "2a", 0, 0, 0], ["W", "4j", 0.5, 0, 0.188], ["B", "4i", 0, 0, 0.4311], ["B", "4j", 0.5, 0, 0.3622]]}}, "values": {"formation_energy_eV_per_atom": -0.617, "energy_above_hull_meV_per_atom": 55, "cohesive_energy_eV_per_atom": 7.24, "band_gap_eV": 0.0, "states_at_fermi_level_per_eV_per_atom": 0.28, "unenhanced_sommerfeld_coefficient_mJ_per_K2_per_mol_of_atoms": 0.66, "density_g_per_cm3": 11.63, "volume_Å3_per_atom": 10.24, "magnetic_order": "none", "formation_energy_with_spin_orbit_eV_per_atom": -0.605, "band_gap_with_spin_orbit_eV": 0.0, "states_at_fermi_level_with_spin_orbit_per_eV_per_atom": 0.28, "dimensions_of_bonding": 3, "is_polar": false, "nearest_neighbours_Å": {"B–B": 1.83, "W–B": 2.34, "Zr–B": 2.47}, "neighbours": {"Zr": "12 B (8 at 2.47 and 4 at 2.53 Å), 4 W at 3.05 Å and 4 Zr (2 at 3.13 and 2 at 3.30 Å)", "W": "7 B (2 at 2.34, 4 at 2.38 and 1 at 2.42 Å), 8 W (4 at 2.85, 2 at 3.13 and 2 at 3.30 Å) and 2 Zr at 3.05 Å", "B1": "3 B (2 at 1.83 and 1 at 1.92 Å), 2 W at 2.34 Å and 4 Zr at 2.47 Å", "B2": "2 B at 1.83 Å (117° apart), 5 W (4 at 2.38 and 1 at 2.42 Å) and 2 Zr at 2.53 Å"}, "lowest_mixture_of_other_formulas": [{"formula": "WB", "space_group": "I4_1/amd", "share_of_atoms": 0.571, "formation_energy_eV_per_atom": -0.379, "structure_is_from": "the Materials Project"}, {"formula": "ZrB2", "space_group": "P6/mmm", "share_of_atoms": 0.429, "formation_energy_eV_per_atom": -1.063, "structure_is_from": "the Materials Project"}], "energy_above_that_mixture_meV_per_atom": 55}, "notes_on_the_results": {"notes": ["No lower state came from starting with parallel spins."]}, "run_times": {"relaxation_and_ground_state": ["The learned potential PET-MAD, first guess at the structure, which DFT may not use (7 atoms): 21 s on 4 vCPUs (Intel Xeon).", "Our DFT code, r²SCAN single point, 5 runs (7 atoms): from 6 s (144 k-points, spin-polarised) to 9 s (480 k-points, spin-polarised, light settings) on 4 vCPUs (AMD EPYC), summing to 38 s.", "Our DFT code, r²SCAN relaxation (7 atoms, 512 k-points, 7 steps): 12 s on 4 vCPUs (AMD EPYC).", "Our DFT code, r²SCAN relaxation (7 atoms, 1,296 k-points, 4 steps): 9 s on 16 vCPUs (AMD EPYC).", "Our DFT code, r²SCAN single point with band energies (7 atoms, 640 k-points, bands at 512 k-points): 7 s on 16 vCPUs (AMD EPYC).", "Our DFT code, r²SCAN single point with density of states (7 atoms, 243 k-points, 1,944-point k-mesh for the density of states): 10 s on 4 vCPUs (AMD EPYC).", "Our DFT code, r²SCAN+SOC single point with density of states (7 atoms, 243 k-points, 1,944-point k-mesh for the density of states): 13 s on 16 vCPUs (AMD EPYC).", "Together these used 13 vCPU-minutes."]}}